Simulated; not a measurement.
{"formula": "Y4Ga12Sn", "space_group": "Im-3m", "property": "Bader charges", "method": {"name": "r²SCAN, with Bader's analysis of the density", "program": "our DFT code", "known_error": "In our tests on over 100 crystals, our DFT code's and VASP's mean charges of an element differed by 0.01 e in the median, and by about 0.3 e at most, in perchlorates, where our DFT code's match a calculation with all the electrons."}, "notes": ["Sites are numbered by element in the order of the structure's list, and are given only where an element's atoms differ by 0.05 e or more.", "A Bader charge is not an oxidation state: in a salt it's usually smaller, and in an alloy it also counts how the atoms share the space.", "Our own script averages the atoms' charges, and gives any maximum of the density on a bond between two like atoms of a non-metal or metalloid to those atoms.", "Electrons between the atoms, as in an electride, count as an atom's unless the density has a maximum there.", "The values leave out spin–orbit coupling.", "The remaining notes are on the crystal's structure and ground state.", "r²SCAN puts grey tin, the reference for Sn, about 0.1 eV per atom too far below white tin, the metal (against the real difference in Mehl et al., arXiv:2010.07168). So a metal's formation energy can be about 0.1 eV too high for each Sn atom, as our fit to measured intermetallics also finds, with a wide scatter. That changes its energy above the hull only where elemental Sn is a competing phase."], "structure": {"cell": {"a": 8.772}, "sites": [["Y", "8c", 0.25, 0.25, 0.25], ["Ga", "12d", 0.25, 0, 0.5], ["Ga", "12e", 0.3224, 0, 0], ["Sn", "2a", 0, 0, 0]], "relaxed_in": "r²SCAN", "starting_structure": "a calculated one from the Alexandria database"}, "values": {"mean_charges_e": {"Y": 1.6, "Ga": -0.52, "Sn": -0.13}, "charges_of_unlike_sites_e": {"Ga1": -0.49, "Ga2": -0.56}, "mean_basin_volumes_Å3": {"Y": 16.5, "Ga": 20.5, "Sn": 25.6}}, "ground_state": {"method": "r²SCAN", "program": "our DFT code", "energy_above_hull_meV_per_atom": 71, "magnetic_order": "none"}, "run_times": {"this_property": ["Our DFT code, r²SCAN single point with Bader charges (17 atoms, 7×7×7 k-mesh): 49 s on 4 vCPUs (Intel Xeon)."]}}